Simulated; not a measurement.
{"property": "hyperfine couplings of a paramagnetic defect, as ESR and ENDOR would see them", "host": "polar orthorhombic HfO₂", "formula": "HfO2", "defect": "Si on a site of Hf next to an interstitial O", "symbol": "Si_Hf–O_i", "charge": 1, "spin_S": "1/2", "method": "Every coupling is calculated by DFT, and not measured, in the plane-wave PAW program VASP 6.6.1 (a patched build), with the tensors as in Szász, Hornos, Marsman and Gali (Phys. Rev. B 88, 075202). Each is under its method's name: the screened hybrid HSE06; DD-PBE0, an unscreened hybrid with a share of 1/ε∞ = 0.212 of exact exchange (with ε∞ from r²SCAN in our DFT code); the meta-GGA r²SCAN; or the GGA PBEsol. With less exact exchange a trapped carrier tends to spread further. The cell has 144 sites, on r²SCAN's lattice from our DFT code, with the Γ point alone, a cutoff of 400 eV and the PAW files Hf_sv, O and Si_GW. The starting structure and the spin came from an earlier search over sites, shapes and spins, in r²SCAN and HSE06 in our DFT code. HSE06 relaxed it at that spin, aiming at forces under 0.05 eV/Å. Each method was then made self-consistent at that one structure and spin, from HSE06's orbitals. The contact term includes VASP's perturbative term for the core's polarisation at O, which VASP finds with a GGA's potential in every method. It leaves out the frozen core's polarisation at Hf and Si. No quadrupole coupling is given for Hf, as the field gradient there depends too much on the PAW file or on spin–orbit coupling. The calculation is scalar-relativistic, with no spin–orbit coupling, and so has no g shift and no orbital term. It has no vibrations either. Nuclear spins, moments and abundances are from EasySpin's table, after Stone (IAEA INDC(NDS)-0658 and 0650).", "lab_check": "For nuclei other than transition-metal guests' own, the method passed its check against 73 measured couplings of 45 centres: HSE06's median error in a coupling's size was 7%, with 65 within 30%. DD-PBE0's was 7%, r²SCAN's 10% and PBEsol's 19%. HSE06's median error in 16 measured quadrupole couplings' sizes was 8%, and 58 of 71 centres had the point group of their source's model. Signs weren't checked, and many of the measured values were read from abstracts or from others' tables. Another 8 measured centres have no finished calculation.", "known_error": "In tests in HSE06 on a few centres, the largest coupling of the atom with the most spin changed by up to 7% in a cell twice as large (5 centres, in SiC, AlN, Si₃N₄ and HfO₂), by up to 3% with a higher cutoff and finer grids (9 centres), and by under 1% when relaxed further (10). In the first two of those tests, weaker couplings changed by up to 11% and 6%. All of those were at the Γ point. For five more centres in smaller cells of InGaZnO₄, In₂O₃ and ZnO, three of them at a mean-value point, the higher cutoff and finer grids changed none by over 4%. In narrower gaps the spin reaches further, and the errors are larger: for Se⁺ in Si, in PBEsol, 512 sites on a mesh changed the nearest Si's coupling by about 20%, and a weaker one by over a factor of two. Each PAW file was tested on a few small radicals or free ions, against all-electron X2C in PySCF in the same functional, with the coupling's operator by our own code. Each isotope below has VASP's error in a for the worst test with s-like spin, and for the worst with pure p or d spin, whose a comes from polarisation alone, where there was such a test. Those errors are percentages of the all-electron HSE06 value, and a positive one lies on the side away from zero. With p or d spin, much of r²SCAN's and PBEsol's difference from HSE06 in a is this error in the core's treatment, so b and the atoms' spins compare the functionals more fairly. The field gradients weren't tested in that way. Quadrupole couplings of B, Zn, Ga, Ge and In may be somewhat off. Searching 61 defects again, with three times the random moves, found a lower state at 7 of their 183 stable charges (4%).", "definitions": "Couplings are for H = S·A·I, with the state's whole spin S, and include the sign of the isotope's magnetic moment. The isotropic part a is the contact term. The axial part b is half of the dipolar principal value of largest size, so an axial tensor has a + 2b along its axis and a − b across it. At g = 2, 28.0 MHz splits a line by 1 mT. Vzz is the electric field gradient's principal value of largest size, and η is |Vxx − Vyy|/|Vzz|. In the methods other than HSE06, b and Vzz are from the principal values whose axes lie nearest to HSE06's. An atom's spin is the net spin, in electrons, of all the space that is nearer to it than to any other atom, so a vacancy's is shared among its neighbours. The parts by angular momentum are those within its PAW sphere, which misses much of a diffuse orbital and can take in some of a neighbour's. Places are in Å from the defect's middle. They and the axes are in the Cartesian frame of the primitive cell below. A small v is a vacancy.", "notes": ["In the search for starts this host's cell held electrons even around isovalent Zr, so a weakly held electron may be partly the host's own."], "structure_in_HSE06": {"in_words": "One O lies between the sites, with 1 O at 1.31 Å, 1 Si at 1.81 Å and 1 Hf at 2.87 Å. One Si lies 0.63 Å from a 7-fold site of Hf, with 6 O at 1.72 to 1.89 Å. Those two atoms are 1.81 Å apart.", "atoms_as_element_x_y_z_spin": ["O 0.54 -0.44 -0.58 0.56", "Si -0.54 0.44 0.58 -0.01", "O 0.64 -1.73 -0.40 0.29", "O -1.51 1.50 1.53 0.00", "O -0.62 -0.70 1.94 0.00", "O 0.89 1.28 1.22 0.01", "O -0.99 1.50 -0.84 0.01", "O -1.82 -0.66 -0.28 0.04", "O 1.76 1.49 -1.24 0.03", "O -0.65 -0.88 -3.02 0.00", "O 3.32 -0.84 -0.51 0.00", "Hf 0.23 -2.61 -2.43 0.00"]}, "spin_on_all_atoms_by_element": {"HSE06": {"Hf": 0.01, "O": 1.0, "Si": -0.01}, "DD-PBE0": {"Hf": 0.01, "O": 1.0, "Si": -0.01}, "r²SCAN": {"Hf": 0.0, "O": 1.0, "Si": -0.01}, "PBEsol": {"Hf": 0.01, "O": 0.99, "Si": 0.0}}, "isotopes": {"¹⁷O": {"I": "5/2", "γ/2π_MHz/T": -5.774, "Q_barn": -0.0256, "natural_abundance_percent": 0.038, "tests_on_radicals": {"with s-like spin": {"all_electron_a_in_HSE06_MHz": -275, "VASP's_error_percent": {"HSE06": 3, "r²SCAN": 15, "PBEsol": 6}}, "with pure p spin": {"all_electron_a_in_HSE06_MHz": -58.8, "VASP's_error_percent": {"HSE06": 5, "r²SCAN": 69, "PBEsol": 19}}, "VASP's_error_in_b_in_HSE06_percent": 2}}, "²⁹Si": {"I": "1/2", "γ/2π_MHz/T": -8.465, "natural_abundance_percent": 4.6832, "tests_on_radicals": {"with s-like spin": {"all_electron_a_in_HSE06_MHz": -416, "VASP's_error_percent": {"HSE06": 1, "r²SCAN": -5, "PBEsol": 2}}, "with pure p spin": {"all_electron_a_in_HSE06_MHz": -145, "VASP's_error_percent": {"HSE06": 3, "r²SCAN": -15, "PBEsol": 8}}, "VASP's_error_in_b_in_HSE06_percent": -1}}, "¹⁷⁷Hf": {"I": "7/2", "γ/2π_MHz/T": 1.728, "Q_barn": 3.37, "natural_abundance_percent": 18.6, "tests_on_radicals": {"with pure d spin": "none", "with s-like spin": {"all_electron_a_in_HSE06_MHz": 511, "VASP's_error_percent": {"HSE06": 10, "r²SCAN": 10, "PBEsol": 12}}, "VASP's_error_in_b_in_HSE06_percent": -7}}}, "about_the_shells": "No symmetry was imposed on the runs. The approximate point group has those of the crystal's operations that keep the nearby atoms within 0.07 Å (0.2 Å in a flexible network, if its bonds match), and the main spins and their couplings within 15%, in HSE06 or on a mesh if one was run. Spins and tensors are averaged over it, since the supercell and its k-point often have less symmetry than the defect. Where they split like nuclei by more than that, the group found is too low. A shell is the nuclei of one element that lie about as far from the defect's middle and whose principal values match within about 5% of the largest, by symmetry or by chance. Its values are their mean, and its place, neighbours and axis are those of one of them. Only the defect's own atoms, those with the most spin and the most strongly coupled are given, and none that lies nearly as close to the defect's image in the next cell. The values are for one frozen structure, whose spin can be gathered on fewer atoms than ESR finds. A real centre that hops or tunnels between like distortions shows their average, and one on another of the host's sites may differ.", "approximate_point_group": "C1", "shells": [{"nucleus": "¹⁷O", "count": 1, "role": "the defect's own and the one with the most spin in HSE06", "place_Å": "0.54 -0.44 -0.58", "neighbours": "1 O at 1.31 Å, 1 Si at 1.81 Å and 1 Hf at 2.87 Å", "spin_on_each_atom": {"HSE06": 0.56, "DD-PBE0": 0.547, "r²SCAN": 0.505, "PBEsol": 0.451}, "spin_in_its_sphere_in_HSE06": {"s": 0.01, "p": 0.486}, "isotropic_a_MHz": {"HSE06": -55.3, "DD-PBE0": -50.3, "r²SCAN": -76.6, "PBEsol": -27.1}, "core's_part_of_a_in_HSE06_MHz": 84.8, "axial_b_MHz": {"HSE06": -101, "DD-PBE0": -99.2, "r²SCAN": -92.3, "PBEsol": -80.2}, "principal_values_in_HSE06_MHz": [-258, 47.6, 44.6], "axis_of_b_in_HSE06": "0.92 0.19 0.35", "quadrupole_coupling_eQVzz/h_MHz": {"HSE06": 13.2, "DD-PBE0": 13.1, "r²SCAN": 12.5, "PBEsol": 11.5}, "η_in_HSE06": 0.87}, {"nucleus": "²⁹Si", "count": 1, "role": "the defect's own", "place_Å": "-0.54 0.44 0.58", "from_the_nearest_atom_with_the_most_spin_Å": 1.81, "neighbours": "6 O at 1.72 to 1.89 Å", "spin_on_each_atom": {"HSE06": -0.006, "DD-PBE0": -0.005, "r²SCAN": -0.006, "PBEsol": -0.004}, "spin_in_its_sphere_in_HSE06": {"s": -0.002, "p": -0.004, "d": -0.001}, "isotropic_a_MHz": {"HSE06": 15.9, "DD-PBE0": 15.4, "r²SCAN": 17.2, "PBEsol": 13.4}, "axial_b_MHz": {"HSE06": -0.81, "DD-PBE0": -0.83, "r²SCAN": -0.63, "PBEsol": -0.78}, "principal_values_in_HSE06_MHz": [17.0, 16.5, 14.3], "axis_of_b_in_HSE06": "0.69 -0.44 -0.57"}, {"nucleus": "¹⁷O", "count": 1, "place_Å": "0.64 -1.73 -0.40", "from_the_nearest_atom_with_the_most_spin_Å": 1.31, "neighbours": "1 O at 1.31 Å and 2 Hf at 2.25 to 2.26 Å", "spin_on_each_atom": {"HSE06": 0.293, "DD-PBE0": 0.292, "r²SCAN": 0.276, "PBEsol": 0.264}, "spin_in_its_sphere_in_HSE06": {"s": 0.005, "p": 0.24}, "isotropic_a_MHz": {"HSE06": -25.3, "DD-PBE0": -22.8, "r²SCAN": -36.2, "PBEsol": -11.5}, "core's_part_of_a_in_HSE06_MHz": 42.7, "axial_b_MHz": {"HSE06": -54.2, "DD-PBE0": -53.7, "r²SCAN": -50.5, "PBEsol": -45.9}, "principal_values_in_HSE06_MHz": [-134, 31.0, 26.8], "axis_of_b_in_HSE06": "0.94 0.22 0.28", "quadrupole_coupling_eQVzz/h_MHz": {"HSE06": -15.4, "DD-PBE0": -15.3, "r²SCAN": -15.4, "PBEsol": -14.5}, "η_in_HSE06": 0.74}, {"nucleus": "¹⁷⁷Hf", "count": 1, "place_Å": "2.64 -2.58 0.25", "from_the_nearest_atom_with_the_most_spin_Å": 3.11, "neighbours": "7 O at 2.02 to 2.26 Å", "spin_on_each_atom": {"HSE06": 0.009, "DD-PBE0": 0.009, "r²SCAN": 0.009, "PBEsol": 0.01}, "spin_in_its_sphere_in_HSE06": {"p": 0.002, "d": 0.005}, "isotropic_a_MHz": {"HSE06": 15.9, "DD-PBE0": 15.8, "r²SCAN": 15.1, "PBEsol": 14.8}, "axial_b_MHz": {"HSE06": 4.55, "DD-PBE0": 4.61, "r²SCAN": 4.45, "PBEsol": 4.73}, "principal_values_in_HSE06_MHz": [25.0, 11.4, 11.3], "axis_of_b_in_HSE06": "0.81 -0.48 0.33"}, {"nucleus": "¹⁷O", "count": 1, "place_Å": "-1.82 -0.66 -0.28", "from_the_nearest_atom_with_the_most_spin_Å": 2.39, "neighbours": "1 Si at 1.89 Å and 2 Hf at 2.09 to 2.17 Å", "spin_on_each_atom": {"HSE06": 0.043, "DD-PBE0": 0.045, "r²SCAN": 0.058, "PBEsol": 0.065}, "spin_in_its_sphere_in_HSE06": {"s": 0.001, "p": 0.038}, "isotropic_a_MHz": {"HSE06": -4.92, "DD-PBE0": -4.66, "r²SCAN": -7.92, "PBEsol": -3.93}, "core's_part_of_a_in_HSE06_MHz": 6.24, "axial_b_MHz": {"HSE06": -7.86, "DD-PBE0": -8.19, "r²SCAN": -9.99, "PBEsol": -10.5}, "principal_values_in_HSE06_MHz": [-20.6, 3.02, 2.87], "axis_of_b_in_HSE06": "0.96 0.10 -0.24", "quadrupole_coupling_eQVzz/h_MHz": {"HSE06": -3.43, "DD-PBE0": -3.39, "r²SCAN": -3.22, "PBEsol": -3.0}, "η_in_HSE06": 0.69}, {"nucleus": "¹⁷O", "count": 1, "place_Å": "1.76 1.49 -1.24", "from_the_nearest_atom_with_the_most_spin_Å": 2.38, "neighbours": "3 Hf at 1.99 to 2.07 Å", "spin_on_each_atom": {"HSE06": 0.032, "DD-PBE0": 0.035, "r²SCAN": 0.049, "PBEsol": 0.058}, "spin_in_its_sphere_in_HSE06": {"s": 0.001, "p": 0.028}, "isotropic_a_MHz": {"HSE06": -7.61, "DD-PBE0": -7.54, "r²SCAN": -10.6, "PBEsol": -7.31}, "core's_part_of_a_in_HSE06_MHz": 4.49, "axial_b_MHz": {"HSE06": -5.83, "DD-PBE0": -6.23, "r²SCAN": -8.36, "PBEsol": -9.34}, "principal_values_in_HSE06_MHz": [-19.3, -1.8, -1.76], "axis_of_b_in_HSE06": "0.43 0.81 -0.41", "quadrupole_coupling_eQVzz/h_MHz": {"HSE06": -1.11, "DD-PBE0": -1.13, "r²SCAN": -1.21, "PBEsol": -1.29}, "η_in_HSE06": 0.59}, {"nucleus": "¹⁷O", "count": 1, "place_Å": "-1.13 -3.45 -1.06", "from_the_nearest_atom_with_the_most_spin_Å": 3.47, "neighbours": "4 Hf at 2.10 to 2.27 Å", "spin_on_each_atom": {"HSE06": 0.027, "DD-PBE0": 0.029, "r²SCAN": 0.038, "PBEsol": 0.045}, "spin_in_its_sphere_in_HSE06": {"s": 0.001, "p": 0.024}, "isotropic_a_MHz": {"HSE06": -8.24, "DD-PBE0": -8.14, "r²SCAN": -10.7, "PBEsol": -7.65}, "core's_part_of_a_in_HSE06_MHz": 3.98, "axial_b_MHz": {"HSE06": -4.97, "DD-PBE0": -5.27, "r²SCAN": -6.63, "PBEsol": -7.47}, "principal_values_in_HSE06_MHz": [-18.2, -3.29, -3.25], "axis_of_b_in_HSE06": "0.54 0.77 0.33", "quadrupole_coupling_eQVzz/h_MHz": {"HSE06": -1.38, "DD-PBE0": -1.37, "r²SCAN": -1.4, "PBEsol": -1.3}, "η_in_HSE06": 0.53}, {"nucleus": "¹⁷⁷Hf", "count": 1, "place_Å": "0.23 -2.61 -2.43", "from_the_nearest_atom_with_the_most_spin_Å": 2.87, "neighbours": "8 O at 2.03 to 2.87 Å", "spin_on_each_atom": {"HSE06": 0.0, "DD-PBE0": 0.0, "r²SCAN": -0.001, "PBEsol": 0.0}, "spin_in_its_sphere_in_HSE06": {"d": -0.001}, "isotropic_a_MHz": {"HSE06": -0.54, "DD-PBE0": -0.66, "r²SCAN": -2.04, "PBEsol": -2.09}, "axial_b_MHz": {"HSE06": 1.04, "DD-PBE0": 1.04, "r²SCAN": 0.95, "PBEsol": 0.96}, "principal_values_in_HSE06_MHz": [-1.64, 1.54, -1.52], "axis_of_b_in_HSE06": "0.24 0.58 0.78"}], "agreement_between_methods": {"about": "Each is against HSE06. The overlap is 1 − Σ|s − s′|/Σ(|s| + |s′|) over all atoms, and is 1 where their spins are the same. The counts and the mean are over the shells above that have a principal value of 5 MHz or more in HSE06, and the mean is of the changes' sizes, in the principal value whose axis lies nearest to that of HSE06's largest. DD-PBE0 has nearly HSE06's share of exact exchange in this host, so their agreement is little test.", "DD-PBE0": {"overlap_of_the_atoms'_spins": 0.99, "shells_with_the_same_sign_of_a": "7 of 7", "same_strongest_shell": true, "mean_change_in_the_largest_principal_value_percent": 3}, "r²SCAN": {"overlap_of_the_atoms'_spins": 0.93, "shells_with_the_same_sign_of_a": "7 of 7", "same_strongest_shell": true, "mean_change_in_the_largest_principal_value_percent": 18}, "PBEsol": {"overlap_of_the_atoms'_spins": 0.87, "shells_with_the_same_sign_of_a": "7 of 7", "same_strongest_shell": true, "mean_change_in_the_largest_principal_value_percent": 21}}, "host_crystal": {"space_group": "Pca2_1", "primitive_cell_Å": ["0.0000 5.0301 0.0000", "0.0000 0.0000 5.0588", "5.2461 0.0000 0.0000"], "supercell_matrix": [[-2, 1, -1], [1, -2, -1], [-1, -2, 1]], "nearest_image_Å": 12.4}, "run_times": ["a rough start in PBEsol or PBEsol+U, an HSE06 relaxation, and the couplings in HSE06 and then in the three other methods, in VASP (145 atoms): 6,986 s on 16 vCPUs (AMD EPYC)."]}